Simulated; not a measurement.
{"material": "amorphous Pr₀.₆Al₀.₄O₁.₅ on Si", "family": "amorphous insulators on silicon, germanium and other cubic channels", "design": {"channel": "Si", "host": "Pr", "guest": "Al", "share": 0.4, "nitrogen": 0}, "what": "one cell of amorphous Pr₀.₆Al₀.₄O₁.₅", "formula": "Al16Pr24O60", "method": "Quenched from the melt with the learned potential PET-MAD, which also gave the vibrations, and relaxed with its cell in r²SCAN (our DFT code). The gap with vibrations is from one snapshot, so its difference from the gap at rest is noisy. A gap is at Γ. It passes over one filled level for every 20 anions, and up to as many empty ones that are spread over fewer than ten atoms. The optical permittivity is from r²SCAN in VASP.", "check_against_measurements": {"summary": "This method failed its check, against internal photoemission from one group on 12 channels and photoemission from seven groups on silicon. Between channels, a change in the insulator's conduction edge over the channel's valence edge was 0.68 eV off (root mean square), where 0.5 was allowed and predicting no change gives 0.70. A change of insulator was 0.69 eV off for electrons, against 0.64, and 0.87 for holes, against 0.92. Without silica, both were about twice as far off as predicting no change. Against internal photoemission, the conduction edges of insulators other than silica lay 0.5 eV too low on silicon, on average, and 0.5 eV too high on germanium. Barriers for holes were 0.7 eV too high on average, and Al₂O₃'s and HfO₂'s on silicon 0.9 to 2.3 eV too high. Nine of the alloy channels weren't compared, SiGe among them. The channel's gap, which the barrier for electrons subtracts, is unchecked, as are the density, the permittivity and the bonds.", "properties": {}}, "known_limit": "Where our DFT code holds a lanthanide's 4f shell in the core, it uses pslibrary's PAW files with an added f projector. That projector was set by agreement with VASP, so a repeat in VASP isn't wholly independent.", "caveats": ["The learned potential treated Pr as La. DFT has Pr with its 4f shell in the core, so the edges leave out any 4f levels.", "By our own rule, a cell is partly crystallised if its cations' strongest Bragg peak is over half a perfect crystal's. Glassy ones have 0.15 to 0.4 of it, and some lie between.", "The hybrid's gaps of these glasses can miss those of real films by about 2 eV either way. Silica's is 9.9 eV against a measured 8.9 (Afanas'ev and Stesmans, 2000)."], "quench_ps": 13.8, "partly_crystallised": false, "density_g_cm3": 5.24, "optical_permittivity_zz": 3.563, "gap_ev": {"r2scan": 4.165, "hse06": 5.123, "dielectric_dependent_pbe0": 6.128, "dielectric_dependent_pbe0_with_vibrations": 5.978}, "cations": {"Al": {"anions_around": 4.062, "median_bond_angstrom": 1.766}, "Pr": {"anions_around": 6.667, "median_bond_angstrom": 2.466}}, "largest_force_left_ev_angstrom": 0.052, "structure_from_learned_potential": {"lattice_angstrom": [[11.581, 0.0, 0.0], [0.0, 11.581, 0.0], [0.0, 0.0, 11.581]], "sites_fractional": [["O", 0.6097, 0.4728, 0.9055], ["Al", 0.4841, 0.1054, 0.518], ["Pr", 0.2313, 0.678, 0.7251], ["O", 0.3349, 0.1524, 0.0447], ["Al", 0.5692, 0.9449, 0.2933], ["O", 0.9333, 0.507, 0.5306], ["Pr", 0.5786, 0.3598, 0.7463], ["Al", 0.3485, 0.2416, 0.921], ["O", 0.7044, 0.0118, 0.29], ["Pr", 0.323, 0.3198, 0.2015], ["Pr", 0.2634, 0.9922, 0.2163], ["O", 0.5838, 0.7177, 0.8534], ["O", 0.7491, 0.6292, 0.101], ["O", 0.7294, 0.7956, 0.687], ["O", 0.7064, 0.557, 0.6942], ["Pr", 0.1649, 0.9964, 0.5275], ["O", 0.2825, 0.8882, 0.4118], ["O", 0.8543, 0.076, 0.6081], ["Pr", 0.5923, 0.9364, 0.7445], ["O", 0.9554, 0.7357, 0.0632], ["O", 0.06, 0.0555, 0.3457], ["Al", 0.4126, 0.8558, 0.4815], ["O", 0.601, 0.1146, 0.6181], ["O", 0.9963, 0.1775, 0.9761], ["O", 0.0195, 0.681, 0.6956], ["O", 0.3348, 0.3304, 0.6066], ["O", 0.079, 0.5876, 0.3185], ["O", 0.5461, 0.4296, 0.5419], ["O", 0.9933, 0.8918, 0.5462], ["Pr", 0.9671, 0.4455, 0.2377], ["Pr", 0.0064, 0.6942, 0.4729], ["Pr", 0.5421, 0.6408, 0.5941], ["O", 0.6679, 0.6224, 0.4261], ["O", 0.8935, 0.8161, 0.345], ["O", 0.2528, 0.1963, 0.8143], ["O", 0.3574, 0.0883, 0.6053], ["Pr", 0.5345, 0.1115, 0.0356], ["O", 0.5058, 0.9727, 0.4342], ["Al", 0.8922, 0.1538, 0.0861], ["Pr", 0.8013, 0.8162, 0.177], ["O", 0.1894, 0.5674, 0.9102], ["O", 0.0414, 0.3197, 0.3815], ["O", 0.2319, 0.175, 0.2909], ["Pr", 0.2696, 0.9683, 0.8438], ["Al", 0.8708, 0.622, 0.0103], ["O", 0.2014, 0.6085, 0.5307], ["Pr", 0.8812, 0.0057, 0.4104], ["Pr", 0.7476, 0.4435, 0.4744], ["Al", 0.3053, 0.5252, 0.0004], ["O", 0.4678, 0.9613, 0.9035], ["Pr", 0.9256, 0.8636, 0.7288], ["Pr", 0.2881, 0.6235, 0.3178], ["O", 0.5978, 0.8007, 0.2527], ["Al", 0.5665, 0.6736, 0.3282], ["O", 0.1508, 0.9568, 0.0394], ["O", 0.4969, 0.575, 0.2403], ["Pr", 0.4754, 0.8051, 0.0438], ["Pr", 0.6154, 0.4777, 0.1146], ["O", 0.1025, 0.3091, 0.1596], ["O", 0.3253, 0.4222, 0.3892], ["O", 0.4673, 0.9886, 0.1892], ["O", 0.2454, 0.5305, 0.1388], ["Pr", 0.0965, 0.3719, 0.9634], ["Al", 0.5126, 0.5842, 0.8717], ["O", 0.9035, 0.9945, 0.0542], ["O", 0.5322, 0.2897, 0.1576], ["Al", 0.7683, 0.0067, 0.9764], ["O", 0.7511, 0.23, 0.4551], ["Pr", 0.684, 0.2183, 0.2746], ["Al", 0.4261, 0.355, 0.4843], ["Pr", 0.1533, 0.7321, 0.0486], ["Al", 0.715, 0.6817, 0.7859], ["Al", 0.0343, 0.0242, 0.9761], ["Al", 0.2752, 0.2056, 0.6641], ["O", 0.9427, 0.4877, 0.0214], ["O", 0.2013, 0.8712, 0.6878], ["O", 0.7706, 0.2943, 0.687], ["O", 0.2917, 0.7866, 0.9103], ["Al", 0.7401, 0.1754, 0.5947], ["O", 0.4364, 0.5523, 0.7472], ["O", 0.9121, 0.1927, 0.2267], ["Pr", 0.9131, 0.5153, 0.7322], ["O", 0.0431, 0.0024, 0.8281], ["O", 0.8383, 0.6626, 0.8672], ["O", 0.7567, 0.4084, 0.2706], ["O", 0.7767, 0.9977, 0.8296], ["Al", 0.0734, 0.2032, 0.2854], ["O", 0.133, 0.1887, 0.61], ["O", 0.4373, 0.5974, 0.0007], ["O", 0.0338, 0.3658, 0.7693], ["O", 0.4524, 0.7205, 0.4214], ["Pr", 0.9685, 0.1811, 0.7409], ["O", 0.666, 0.919, 0.0389], ["O", 0.7483, 0.1521, 0.0379], ["Pr", 0.1465, 0.4076, 0.5161], ["O", 0.3023, 0.787, 0.1695], ["O", 0.4532, 0.8295, 0.6256], ["O", 0.4811, 0.2244, 0.4251], ["O", 0.314, 0.3761, 0.9783], ["O", 0.49, 0.2296, 0.8711]]}, "structure_after_r2scan": {"lattice_angstrom": [[11.377, -0.023, 0.039], [-0.023, 11.509, 0.452], [0.039, 0.452, 11.571]], "sites_fractional": [["O", 0.6308, 0.4674, 0.9192], ["Al", 0.4866, 0.0985, 0.5227], ["Pr", 0.2477, 0.6894, 0.7333], ["O", 0.3376, 0.1427, 0.0587], ["Al", 0.5741, 0.946, 0.3045], ["O", 0.9462, 0.5179, 0.5198], ["Pr", 0.5945, 0.3635, 0.758], ["Al", 0.3436, 0.2372, 0.932], ["O", 0.7054, 0.0228, 0.2995], ["Pr", 0.3254, 0.3161, 0.2136], ["Pr", 0.274, 0.9903, 0.2088], ["O", 0.5859, 0.7201, 0.8577], ["O", 0.763, 0.6447, 0.1007], ["O", 0.6857, 0.7877, 0.6438], ["O", 0.7118, 0.5621, 0.7071], ["Pr", 0.1621, 0.0161, 0.5152], ["O", 0.2688, 0.8862, 0.4137], ["O", 0.8591, 0.0643, 0.6393], ["Pr", 0.5575, 0.9181, 0.7321], ["O", 0.9592, 0.7708, 0.0317], ["O", 0.0126, 0.0925, 0.3675], ["Al", 0.3997, 0.8438, 0.4815], ["O", 0.6046, 0.1008, 0.6234], ["O", 0.9762, 0.1888, 0.9653], ["O", 0.043, 0.678, 0.686], ["O", 0.3444, 0.3254, 0.6151], ["O", 0.0881, 0.6348, 0.2787], ["O", 0.5607, 0.419, 0.5508], ["O", 0.0048, 0.8913, 0.5443], ["Pr", 0.9779, 0.4677, 0.2421], ["Pr", 0.0291, 0.7076, 0.4632], ["Pr", 0.5565, 0.636, 0.5925], ["O", 0.6735, 0.6083, 0.4226], ["O", 0.8952, 0.8237, 0.3494], ["O", 0.2533, 0.1864, 0.8242], ["O", 0.3611, 0.0782, 0.616], ["Pr", 0.5513, 0.1093, 0.0326], ["O", 0.5031, 0.9647, 0.4471], ["Al", 0.8291, 0.1566, 0.0095], ["Pr", 0.81, 0.8288, 0.1768], ["O", 0.1937, 0.568, 0.9136], ["O", 0.0652, 0.3415, 0.3872], ["O", 0.2305, 0.1565, 0.3189], ["Pr", 0.2567, 0.9686, 0.8684], ["Al", 0.8797, 0.6461, 0.0008], ["O", 0.2161, 0.6084, 0.5167], ["Pr", 0.8557, 0.9931, 0.442], ["Pr", 0.7617, 0.4317, 0.4779], ["Al", 0.31, 0.5167, 0.0023], ["O", 0.4641, 0.9626, 0.9046], ["Pr", 0.966, 0.8584, 0.7373], ["Pr", 0.3015, 0.6201, 0.3172], ["O", 0.6162, 0.8102, 0.2618], ["Al", 0.5761, 0.6763, 0.3273], ["O", 0.141, 0.9652, 0.0538], ["O", 0.5069, 0.5987, 0.2256], ["Pr", 0.4789, 0.7892, 0.0461], ["Pr", 0.6299, 0.4815, 0.1197], ["O", 0.0778, 0.2984, 0.1704], ["O", 0.3372, 0.4199, 0.3916], ["O", 0.4751, 0.0009, 0.2019], ["O", 0.2525, 0.5176, 0.1445], ["Pr", 0.0873, 0.3778, 0.9695], ["Al", 0.5305, 0.5773, 0.8744], ["O", 0.8743, 0.0011, 0.0425], ["O", 0.5188, 0.3088, 0.1726], ["Al", 0.7581, 0.9615, 0.9367], ["O", 0.7645, 0.2151, 0.4638], ["Pr", 0.6685, 0.224, 0.2889], ["Al", 0.4373, 0.3528, 0.492], ["Pr", 0.1505, 0.7135, 0.0672], ["Al", 0.7232, 0.7187, 0.7818], ["Al", 0.0192, 0.031, 0.9905], ["Al", 0.2839, 0.1966, 0.6746], ["O", 0.9658, 0.5194, 0.0353], ["O", 0.182, 0.8853, 0.7097], ["O", 0.781, 0.2952, 0.6804], ["O", 0.295, 0.7783, 0.9224], ["Al", 0.7463, 0.1669, 0.6091], ["O", 0.4509, 0.5411, 0.7549], ["O", 0.7365, 0.2202, 0.099], ["Pr", 0.9141, 0.5267, 0.7222], ["O", 0.0328, 0.0092, 0.8445], ["O", 0.8537, 0.6674, 0.8506], ["O", 0.7739, 0.4093, 0.2778], ["O", 0.7635, 0.8758, 0.8231], ["Al", 0.0859, 0.2168, 0.3092], ["O", 0.1402, 0.1905, 0.6166], ["O", 0.4477, 0.5813, 0.0013], ["O", 0.0435, 0.3781, 0.7672], ["O", 0.4573, 0.7218, 0.4173], ["Pr", 0.9766, 0.1888, 0.7449], ["O", 0.6563, 0.917, 0.0425], ["O", 0.7401, 0.1118, 0.8955], ["Pr", 0.1564, 0.4138, 0.5392], ["O", 0.3091, 0.789, 0.1715], ["O", 0.4184, 0.8013, 0.63], ["O", 0.4872, 0.2242, 0.4298], ["O", 0.2977, 0.3659, 0.9881], ["O", 0.4861, 0.2386, 0.8794]]}, "run_times": ["r²SCAN and HSE06 on the channel's crystal in our DFT code (8 atoms): 26 s on 16 vCPUs (Intel Xeon).", "melt, quench and vibrations of the glass with PET-MAD, 6 runs (100 atoms): 1,958 to 5,308 s each on 4 vCPUs (AMD EPYC).", "r²SCAN relaxation of the glass in our DFT code, 6 runs (100 atoms): 185 to 759 s each on 16 vCPUs (AMD EPYC, Intel Xeon).", "levels of the glass in our DFT code, once with HSE06 and twice with dielectric-dependent PBE0, 6 runs (100 atoms): 222 to 476 s each on 16 vCPUs (AMD EPYC, Intel Xeon).", "melt and quench of the insulator on the channel with PET-MAD, 10 runs (219 atoms): 736 to 1,455 s each on 16 vCPUs (AMD EPYC, Intel Xeon).", "r²SCAN relaxation of the stack in our DFT code, 10 runs (219 atoms): 156 to 563 s each on 16 vCPUs (AMD EPYC, Intel Xeon)."]}